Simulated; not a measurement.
{"formula": "Sc4Ru2PdCu", "space_group": "R-3m", "property": "relaxed structure and formation energy", "method": {"name": "r²SCAN", "program": "dft", "known_error": "On alloys and other crystals with few anions or none in our tests, it missed measured formation enthalpies by 0.05 eV per atom and volumes by 1.5% on average. Its competing phases and elements may have used any of our builds. Put on one zero, their energies agreed within 0.13 meV per atom in nine of ten, but about one magnetic run in fifty ended in another state."}, "notes": ["A learned potential took the relaxation's first steps, and DFT finished it. No distortion of lower symmetry was looked for, except any that an order of spins or orbitals brings, so the crystal may be unstable against one.", "The hull is built from a list of measured and predicted phases of these elements, in the same method. Most of those were relaxed by a learned potential and then loosely by DFT, which in a few left the potential's cell as it was.", "In our tests the cohesive energies of 22 transition metals missed by 0.4 eV per atom on average, and a compound carries its elements' errors in proportion.", "The states at the Fermi level are averaged over about 0.1 eV.", "A label such as Sc1 counts that element's sites, in the structure's order.", "The formation energy is relative to hcp Sc (ferromagnetic in r²SCAN, unlike the real metal; the moments lower that metal by about 40 meV per Sc atom), hcp Ru, fcc Pd (ferromagnetic in r²SCAN, unlike the real metal; the moments lower that metal by about 10 meV per Pd atom) and fcc Cu.", "Our list of phases has no other structure of this formula, so none was compared."], "values": {"formation_energy_eV_per_atom": -0.64, "energy_above_hull_meV_per_atom": 27, "cohesive_energy_eV_per_atom": 5.23, "band_gap_eV": 0.0, "states_at_fermi_level_per_eV_per_atom": 0.44, "unenhanced_sommerfeld_coefficient_mJ_per_K2_per_mol_of_atoms": 1.05, "density_g_per_cm3": 6.86, "volume_Å3_per_atom": 16.71, "magnetic_order": "none", "dimensions_of_bonding": 3, "is_polar": false, "nearest_neighbours_Å": {"Sc–Ru": 2.76, "Sc–Cu": 2.77, "Sc–Pd": 2.79}, "neighbours": {"Sc1": "4 Ru (1 at 2.76 and 3 at 2.79 Å), 3 Cu at 2.78 Å, 1 Pd at 2.81 Å and 6 Sc (3 at 3.20 and 3 at 3.22 Å)", "Sc2": "1 Cu at 2.77 Å, 4 Ru (3 at 2.79 and 1 at 2.82 Å), 3 Pd at 2.79 Å and 6 Sc (3 at 3.22 and 3 at 3.24 Å)", "Ru": "8 Sc (1 at 2.76, 6 at 2.79 and 1 at 2.82 Å), 3 Cu at 3.21 Å and 3 Pd at 3.23 Å", "Pd": "8 Sc (6 at 2.79 and 2 at 2.81 Å) and 6 Ru at 3.23 Å", "Cu": "8 Sc (2 at 2.77 and 6 at 2.78 Å) and 6 Ru at 3.21 Å"}, "lowest_mixture_of_other_formulas": [{"formula": "Sc2RuCu", "space_group": "P4/mmm", "share_of_atoms": 0.5, "formation_energy_eV_per_atom": -0.488, "structure_is_from": "OQMD"}, {"formula": "Sc2RuPd", "space_group": "P4/mmm", "share_of_atoms": 0.5, "formation_energy_eV_per_atom": -0.845, "structure_is_from": "OQMD"}], "energy_above_that_mixture_meV_per_atom": 27}, "structure": {"cell": {"a": 4.552, "c": 22.339}, "sites": [["Sc", "6c", 0, 0, 0.1258], ["Sc", "6c", 0, 0, 0.3759], ["Ru", "6c", 0, 0, 0.2495], ["Pd", "3a", 0, 0, 0], ["Cu", "3b", 0, 0, 0.5]], "relaxed_in": "r²SCAN", "before_relaxation": {"source": "a calculated one from the Alexandria database", "space_group": "R-3m", "cell": {"a": 4.581, "c": 22.525}, "sites": [["Sc", "6c", 0, 0, 0.1256], ["Sc", "6c", 0, 0, 0.3759], ["Ru", "6c", 0, 0, 0.2494], ["Pd", "3a", 0, 0, 0], ["Cu", "3b", 0, 0, 0.5]]}}, "notes_on_the_results": {"notes": ["No lower state came from starting with parallel spins."]}, "run_times": {"relaxation_and_ground_state": ["The learned potential PET-MAD, first guess at the structure, which DFT may not use (8 atoms): 16 s on 4 vCPUs (AMD EPYC).", "r²SCAN single point, 5 runs (8 atoms): from 8 s (64 k-points, spin-polarised) to 22 s (864 k-points) on 4 vCPUs (AMD EPYC), summing to 65 s.", "r²SCAN relaxation (8 atoms, 256 k-points, 5 steps): 15 s on 4 vCPUs (AMD EPYC).", "r²SCAN single point with band energies (8 atoms, 392 k-points, bands at 180 k-points): 11 s on 16 vCPUs (AMD EPYC).", "Together these used 9.3 vCPU-minutes."]}}